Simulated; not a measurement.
{"formula": "Ca2Sn", "space_group": "Pnma", "property": "point defect", "of": {"defect": "Mg on Ca's site", "site": ["Ca", "4c", 0.1574, 0.25, 0.5715]}, "method": {"name": "r²SCAN supercell at one k-point, searched from several starting structures in PBEsol, corrected for its size, and set against HSE06's band edges", "program": "VASP 6.6.1, with our DFT code for the band edges and the permittivity, and pydefect 0.10.1 for the correction"}, "notes": ["An electron that might trap itself beside it wasn't sought. Only the nearest neighbours are listed, so longer bonds may be left out."], "caution": "Some of these results are doubtful; see the notes after them.", "structure": {"cell": {"a": 7.926, "b": 5.067, "c": 9.532}, "sites": [["Ca", "4c", 0.0216, 0.25, 0.1839], ["Ca", "4c", 0.1574, 0.25, 0.5715], ["Sn", "4c", 0.2508, 0.25, 0.8921]], "relaxed_in": "r²SCAN", "starting_structure": "a calculated one from the Materials Project"}, "values": {"host_band_gap_eV": 0.39, "stable_charges": [0], "transition_levels": [], "formation_energy_with_fermi_level_at_valence_band_top_eV": {"0": 0.18}, "formation_energy_with_fermi_level_in_mid_gap_eV": 0.18, "growth_for_these_energies": {"favours_the_defect": "most", "chemical_potentials_from_elements_at_0_K_eV": {"Mg": -0.45, "Ca": -0.8}, "in_equilibrium_with": ["solid CaMgSn from the Materials Project"]}}, "ground_state": {"method": "r²SCAN", "program": "our DFT code", "energy_above_hull_meV_per_atom": 0, "magnetic_order": "none"}, "notes_on_the_results": {"notes": ["Charges from +2 to −2 were calculated, in a supercell of 48 atoms whose images lie 12.4 Å apart. There, at one mean-value k-point, away from Γ, VASP relaxed 16 defect structures with PBEsol, and then, with r²SCAN, the best at each charge that the defect held. A relaxation stops, often at its first step in the second functional, once it is predicted to gain under 4 meV more in the first or 8 meV in the second, and that gain is counted. One that runs out of steps may have up to 50 meV left. The size correction (after Kumagai and Oba) uses a static permittivity of 22 to 26 by axis, from our DFT code's perturbation theory with r²SCAN. That functional gives this crystal a direct gap of only 0.31 eV, so the permittivity is a rough one, from a coarse k-mesh that avoids the points of high symmetry. Of two sites it is on the one that is lowest at a charge of 0, by 0.58 eV in PBEsol. Its other charges were started only there, and on another site its levels may differ.", "Aligned by the mean electrostatic potential, HSE06's valence-band top lies 0.03 eV below r²SCAN's, and its conduction-band bottom 0.04 eV above r²SCAN's, whose gap is 0.32 eV with the supercell's settings. These values leave out spin–orbit coupling, which hardly changes the ground state's gap. Unless it is said below, a deep level stays put while those edges move, so its depth changes by that edge's shift.", "The defect is neutral at every Fermi level, with no level in the gap.", "At a charge of 0, it has 4 Sn at 3.04 to 3.09 Å and 8 Ca at 3.61 to 3.77 Å, where Ca had 4 Sn at 3.14 to 3.24 Å and 8 Ca at 3.72 to 3.85 Å.", "The remaining notes are on the crystal's structure and ground state.", "In r²SCAN, a gap as narrow as this crystal's is often half the real one, or less."], "on_the_method": {"known_error": "This sort of defect wasn't checked systematically, but donors' levels deeper than 0.1 eV were 0.4 eV from measured ones on average, and anion vacancies' 0.6 eV; formation energies were 0.5 eV off for Schottky and Frenkel pairs, nearly all in halides, and a like calculation of neutral oxygen vacancies was 0.8 eV off."}}, "run_times": {"this_property": ["Our DFT code, r²SCAN single point (12 atoms, 45 k-points): 11 s on 4 vCPUs (AMD EPYC).", "Our DFT code, HSE06 single point with band energies (12 atoms, 54 k-points, bands at 3 k-points): 4.5 min on 16 vCPUs (AMD EPYC).", "Our DFT code, r²SCAN single point with band energies (12 atoms, 54 k-points, bands at 4 k-points): 12 s on 4 vCPUs (AMD EPYC).", "Our DFT code, r²SCAN DFPT permittivity and Born charges with their ground state (12 atoms, 45 k-points): 3.5 min on 16 vCPUs (AMD EPYC).", "Our DFT code, r²SCAN DFPT Γ-point phonons with their ground state (12 atoms, 45 k-points): 17 min on 16 vCPUs (AMD EPYC).", "pydefect, finite-size charge corrections, 12 runs: 2 s each on 4 vCPUs (AMD EPYC), summing to 24 s.", "Its runs, timed or not, include those on the perfect crystal, and any on an element, but not those behind its hull of competing phases."]}}